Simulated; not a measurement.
{"subject": "A step of wet etching: the Si–C bond of Si(OH)₃–CH₃, attacked in water by HF, with 6 further water molecules", "context": "The cluster is a free molecule that stands for one site of a low-k organosilicate, with no lattice to hold it. The etchant is met in dilute HF. Clusters and etchants are crossed systematically, so this needn't be a workable etch, and one step's rate isn't a film's etch rate.", "cluster_smiles": "O[Si:1](O)(O)[CH3:2]", "etchant_smiles": "[FH:3]", "numbered_atoms": "1 is the centre, 2 leaves it, and 3 or an atom like it attacks. Protons on N, O, S and halogens are free to move, so the names are of the starting forms.", "total_charge": 0, "method": {"search": "A learned potential (OrbMol-v2), with a correction for the solvent that we fitted to DFT, searched at random for the complexes, intermediates and saddles, with protons passing directly or by way of the other molecules. It kept only paths on which the named etchant breaks the named bond, though a water may bind the centre too, and which leave the cluster's other bonds whole. So an attack by another of the molecules, on another bond or on a capping group may be faster. Most of that search ran on a quicker network that we taught to copy the potential, which then refined the lowest. All structures are closed shells, so no path by way of radicals, or of the solid's own electrons and holes, was searched.", "structures_and_vibrations": "B3LYP-D4 in PySCF, in a C-PCM continuum of water with SMD's radii (but at least 2 Å for metals), then converged the lowest candidates, followed each saddle downhill to both its ends by relaxations in short steps, and gave the vibrations, by differences of its forces. Its basis is def2-SVP on H to F, and def2-TZVP on heavier atoms without the main groups' f functions, with diffuse functions on N, chalcogens and halogens. Every structure, vibration and energy here is from DFT or beyond. ", "energies": "Final energies are single points by PySCF, in the def2-TZVPD basis with density fitting, in SMD's continuum of water at 25 °C, with SMD18's radii for Br and I and at least 2 Å for each metal. Elements past Kr have def2's scalar-relativistic core potentials, and there is no other relativity, no spin–orbit coupling and no counterpoise correction. The second continuum is C-PCM, with 1.2 times the van der Waals radii (1.32 Å for H, and at least 2.4 Å for metals) and no surface tensions. The values in a vacuum are on the same structures. There most ions with two or more negative charges don't bind their last electrons, which only the basis holds in. CCSD(T) is a composite estimate of its basis limit in a vacuum, with ωB97M-V's solvation energy added: Hartree–Fock in quadruple zeta, MP2's correlation extrapolated from triple and quadruple zeta (both by PySCF), and Psi4's DLPNO-CCSD(T) less its local MP2 in triple zeta, with its normal cut-offs, but for a tight one on pairs and looser ones on triples. The bases are jun-cc-pV(n+d)Z for H, B to F and Al to Cl, cc-pwCVnZ for the d block, and aug-cc-pwCVnZ less its highest diffuse shell for the heavier p block, with core potentials from Cu on. The d block's outer cores and the heavier p block's d shells are correlated, and other cores are frozen. On 14 small reactions of ours, the local approximation was 0.014 eV (0.6% of their mean size) from canonical CCSD(T) on average, and at most 0.04 eV (3%), and bound every complex a little too weakly.", "charges_and_bond_orders": "Charges, Wiberg's bond orders (both in intrinsic atomic orbitals) and frontier levels are ωB97M-V's in SMD. Atoms are numbered by their lines in that point's own structure, and angles are in degrees.", "free_energies": "A free energy adds to each method's energy the zero-point and thermal terms of a rigid rotor and harmonic oscillator, with Grimme's free-rotor entropy for soft modes, at 1 mol/L. Each state is the lowest arrangement that was found for it, with no symmetry number or entropy of conformers, so values are for one bond. Changes of conformer and of hydrogen bonds, the moves of protons away from an intermediate's centre or within the reactants' and products' complexes, and a metal's uptake of water are all taken to be fast.", "barriers_and_rates": "The barrier is the largest rise in free energy along the path, from the separate reactants, their complex, or any intermediate that is reached before that rise's top. B3LYP-D4, with estimated thermal terms, judges which minima off the path are so reached. But where such a minimum seemed deep enough to raise the barrier, and its way in lay within about 30 kJ/mol of that top, ωB97M-V at 25 °C settles it for all methods. Every method's barrier is along the path that is lowest by ωB97M-V, which needn't be its own lowest. Rates are Eyring's, with no tunnelling or recrossing. The continuum is that of pure water at 25 °C at every temperature, which is a rough stand-in for a hot or concentrated bath, and its own entropy is counted in the energy. Bringing molecules together costs a gas's entropy here, so a barrier from the separate reactants probably grows too fast with temperature, by roughly 15 kJ/mol in 100 K, and these rates give no reliable activation energy."}, "known_errors": "These calculations missed their check against measurements, in every method. On 31 measured rates of molecules in water, ωB97M-V's barriers are 13 kJ/mol (17%) off on average, which is over a hundredfold in rate. It orders 49 of 53 clearly different pairs of molecules' rates rightly, but its differences are about as far off as the measured ones are large. Against 19 etch rates of Si, Ge and their compounds, each taken as one site's barrier, it's 27 kJ/mol (30%) off, and orders only 16 of 21 clear pairs rightly, so it doesn't predict selectivities. Its 22 activation energies are 30 kJ/mol (51%) too low on average. No molecule tested an oxidation, fluoride's attack on Si, or any bond of Si or Ge but Si–O, and nothing tested HfO₂, ZrO₂, a low-k film or any III–V compound but AlN. In our own tests, three new searches in place of the one, with an earlier and less thorough way of following them up, moved 102 barriers by 4 kJ/mol (6%) on average, 13 of them by over 10, and by at most 26. Converging and vibrating the structures again in a triple-zeta basis on every atom moved 21 smaller cases' barriers by 1.2 kJ/mol (1.4%) on average, and by at most 4. The forces leave out the grid's response. Adding it, on a finer grid, moved 34 structures' free energies by 0.3 kJ/mol on average (0.4% of a typical barrier), and by at most 3.", "separate_reactants": {"about": "The zero of every level is the cluster alone at 1 mol/L, and the etchant together with its waters at 1 mol/L, each in the continuum.", "cluster": {"centre": "Si2", "centre's_charge": 1.86, "centre's_neighbours": [{"atoms": "Si2–C1", "group": "CH₃, which leaves", "length_ang": 1.842, "bond_order": 0.79, "charge": -0.95}, {"atoms": "Si2–O3", "group": "OH", "length_ang": 1.65, "bond_order": 0.74, "charge": -0.92, "hydrogen_bonds_accepted": 0, "angle_from_the_leaving_atom": 114}, {"atoms": "Si2–O4", "group": "OH", "length_ang": 1.65, "bond_order": 0.74, "charge": -0.92, "hydrogen_bonds_accepted": 0, "angle_from_the_leaving_atom": 114}, {"atoms": "Si2–O5", "group": "OH", "length_ang": 1.651, "bond_order": 0.75, "charge": -0.92, "hydrogen_bonds_accepted": 0, "angle_from_the_leaving_atom": 106}], "highest_filled_eV": -11.13, "lowest_empty_eV": 0.699}, "etchant_with_its_waters": {"molecules": "HF + 6 H₂O", "highest_filled_eV": -11.589}}, "mechanism": "associative: the centre takes a new group, and the bond breaks afterwards", "lowest_path_found": [{"point": "the reactants' complex", "molecules": "SiCH₆O₃ + F⁻ + H₃O⁺ + 5 H₂O", "free_energy_at_25_C_kJ_per_mol": {"ωB97M-V": 19.4, "PBE0-D3(BJ)": 14.2, "r²SCAN-D4": 8.7, "LC-ωPBE-D3(BJ)": 22.8, "ωB97M-V in C-PCM": 23.6}, "energy_without_thermal_terms_by_ωB97M-V_kJ_per_mol": -55.0, "centre": "Si2", "centre's_charge": 1.83, "centre's_neighbours": [{"atoms": "Si2–C5", "group": "CH₃, which leaves", "length_ang": 1.845, "bond_order": 0.8, "charge": -0.94}, {"atoms": "Si2–O1", "group": "OH", "length_ang": 1.641, "bond_order": 0.78, "charge": -0.95, "hydrogen_bonds_accepted": 0, "angle_from_the_leaving_atom": 108}, {"atoms": "Si2–O3", "group": "OH", "length_ang": 1.646, "bond_order": 0.76, "charge": -0.94, "hydrogen_bonds_accepted": 0, "angle_from_the_leaving_atom": 108}, {"atoms": "Si2–O4", "group": "OH", "length_ang": 1.659, "bond_order": 0.71, "charge": -0.91, "hydrogen_bonds_accepted": 1, "angle_from_the_leaving_atom": 112}]}, {"point": "saddle 1", "what": "Between the two ends of its descents, Si2–F6 forms and H27 moves from O10 to O3.", "unstable_mode_per_cm": "136i", "that_mode_mostly_changes": ["Si2–F6"], "free_energy_at_25_C_kJ_per_mol": {"ωB97M-V": 67.4, "PBE0-D3(BJ)": 74.3, "r²SCAN-D4": 63.3, "LC-ωPBE-D3(BJ)": 72.9, "ωB97M-V in C-PCM": 85.7}, "energy_without_thermal_terms_by_ωB97M-V_kJ_per_mol": 5.0, "centre": "Si2", "centre's_charge": 1.8, "centre's_neighbours": [{"atoms": "Si2–C5", "group": "CH₃, which leaves", "length_ang": 1.857, "bond_order": 0.8, "charge": -0.92}, {"atoms": "Si2–O1", "group": "OH", "length_ang": 1.677, "bond_order": 0.7, "charge": -0.87, "hydrogen_bonds_accepted": 1, "angle_from_the_leaving_atom": 118}, {"atoms": "Si2–O3", "group": "OH", "length_ang": 1.732, "bond_order": 0.59, "charge": -0.86, "hydrogen_bonds_accepted": 1, "angle_from_the_leaving_atom": 103}, {"atoms": "Si2–O4", "group": "OH", "length_ang": 1.663, "bond_order": 0.73, "charge": -0.88, "hydrogen_bonds_accepted": 1, "angle_from_the_leaving_atom": 119}, {"atoms": "Si2–F6", "group": "F", "length_ang": 2.152, "bond_order": 0.23, "charge": -0.63, "hydrogen_bonds_accepted": 3, "angle_from_the_leaving_atom": 84}], "other_changing_bonds": [{"atoms": "O3–H27", "length_ang": 1.513, "bond_order": 0.2}, {"atoms": "O10–H27", "length_ang": 1.038, "bond_order": 0.63}], "other_imaginary_modes_counted_as_real_per_cm": ["19i"]}, {"point": "intermediate 1", "what": "an adduct", "molecules": "SiCH₇O₃F + 6 H₂O", "free_energy_at_25_C_kJ_per_mol": {"ωB97M-V": 31.3, "PBE0-D3(BJ)": 39.1, "r²SCAN-D4": 32.3, "LC-ωPBE-D3(BJ)": 41.1, "ωB97M-V in C-PCM": 31.4}, "energy_without_thermal_terms_by_ωB97M-V_kJ_per_mol": -46.8, "centre": "Si2", "centre's_charge": 1.83, "centre's_neighbours": [{"atoms": "Si2–C5", "group": "CH₃, which leaves", "length_ang": 1.863, "bond_order": 0.79, "charge": -0.93}, {"atoms": "Si2–O1", "group": "OH₂", "length_ang": 1.962, "bond_order": 0.36, "charge": -0.73, "hydrogen_bonds_accepted": 0, "angle_from_the_leaving_atom": 88}, {"atoms": "Si2–O3", "group": "OH", "length_ang": 1.684, "bond_order": 0.69, "charge": -0.88, "hydrogen_bonds_accepted": 1, "angle_from_the_leaving_atom": 119}, {"atoms": "Si2–O4", "group": "OH", "length_ang": 1.683, "bond_order": 0.69, "charge": -0.88, "hydrogen_bonds_accepted": 1, "angle_from_the_leaving_atom": 121}, {"atoms": "Si2–F6", "group": "F", "length_ang": 1.706, "bond_order": 0.51, "charge": -0.65, "hydrogen_bonds_accepted": 0, "angle_from_the_leaving_atom": 97}]}, {"point": "saddle 2", "what": "Between the two ends of its descents, Si2–C5 breaks, H23 moves from O4 to O9, H30 moves from O9 to O12 and H31 moves from O12 to C5.", "unstable_mode_per_cm": "1370i", "that_mode_mostly_changes": ["O12–H31", "C5–H31"], "free_energy_at_25_C_kJ_per_mol": {"ωB97M-V": 164.5, "PBE0-D3(BJ)": 168.1, "r²SCAN-D4": 150.5, "LC-ωPBE-D3(BJ)": 174.3, "ωB97M-V in C-PCM": 174.3}, "energy_without_thermal_terms_by_ωB97M-V_kJ_per_mol": 100.6, "centre": "Si2", "centre's_charge": 1.87, "centre's_neighbours": [{"atoms": "Si2–C5", "group": "CH₃, which leaves", "length_ang": 2.221, "bond_order": 0.38, "charge": -0.95}, {"atoms": "Si2–O1", "group": "OH", "length_ang": 1.666, "bond_order": 0.72, "charge": -0.91, "hydrogen_bonds_accepted": 0, "angle_from_the_leaving_atom": 87}, {"atoms": "Si2–O3", "group": "OH", "length_ang": 1.669, "bond_order": 0.72, "charge": -0.91, "hydrogen_bonds_accepted": 0, "angle_from_the_leaving_atom": 93}, {"atoms": "Si2–O4", "group": "OH", "length_ang": 1.664, "bond_order": 0.71, "charge": -0.9, "hydrogen_bonds_accepted": 1, "angle_from_the_leaving_atom": 90}, {"atoms": "Si2–F6", "group": "F", "length_ang": 1.718, "bond_order": 0.48, "charge": -0.61, "hydrogen_bonds_accepted": 1, "angle_from_the_leaving_atom": 176}], "other_changing_bonds": [{"atoms": "C5–H31", "length_ang": 1.442, "bond_order": 0.37}, {"atoms": "O12–H31", "length_ang": 1.223, "bond_order": 0.42}]}, {"point": "the products' complex", "molecules": "SiH₃O₃F + CH₄ + 6 H₂O", "free_energy_at_25_C_kJ_per_mol": {"ωB97M-V": -88.1, "PBE0-D3(BJ)": -78.8, "r²SCAN-D4": -92.5, "LC-ωPBE-D3(BJ)": -74.6, "ωB97M-V in C-PCM": -91.8}, "energy_without_thermal_terms_by_ωB97M-V_kJ_per_mol": -148.9, "centre": "Si2", "centre's_charge": 2.0, "centre's_neighbours": [{"atoms": "Si2–C5", "group": "CH₄, which leaves", "length_ang": 3.919, "bond_order": 0, "charge": -0.67}, {"atoms": "Si2–O1", "group": "OH", "length_ang": 1.612, "bond_order": 0.79, "charge": -0.92, "hydrogen_bonds_accepted": 1}, {"atoms": "Si2–O3", "group": "OH", "length_ang": 1.615, "bond_order": 0.81, "charge": -0.94, "hydrogen_bonds_accepted": 0}, {"atoms": "Si2–O4", "group": "OH", "length_ang": 1.641, "bond_order": 0.72, "charge": -0.89, "hydrogen_bonds_accepted": 1}, {"atoms": "Si2–F6", "group": "F", "length_ang": 1.61, "bond_order": 0.62, "charge": -0.59, "hydrogen_bonds_accepted": 0}], "imaginary_modes_counted_as_real_per_cm": ["16i"]}], "barrier": {"at_25_C_kJ_per_mol": {"ωB97M-V": 164.5, "PBE0-D3(BJ)": 168.1, "r²SCAN-D4": 150.5, "LC-ωPBE-D3(BJ)": 174.3, "ωB97M-V in C-PCM": 174.3}, "range_over_the_methods_kJ_per_mol": 23.8, "that_range_as_percent_of_ωB97M-V's_barrier": 14, "by_ωB97M-V_it_runs": "from the separate reactants to saddle 2", "its_parts_by_ωB97M-V_kJ_per_mol": {"energy_in_a_vacuum": 87.4, "the_continuum": 13.2, "zero_point_energy": 8.1, "thermal_enthalpy": -1.8, "minus_T_times_entropy": 57.6}, "the_same_rise_by_the_structures'_B3LYP-D4_kJ_per_mol": 190.4}, "rates": [{"celsius": 25, "barrier_by_ωB97M-V_kJ_per_mol": 164.5, "log10_of_the_rate_per_second_with_1_mol_per_L_of_etchant": {"ωB97M-V": -16.0, "PBE0-D3(BJ)": -16.7, "r²SCAN-D4": -13.6, "LC-ωPBE-D3(BJ)": -17.7, "ωB97M-V in C-PCM": -17.7}, "log10_of_the_dilute_rate_constant_from_the_separate_reactants_by_ωB97M-V_L_per_mol_s": -16.0}, {"celsius": 80, "barrier_by_ωB97M-V_kJ_per_mol": 175.4, "log10_of_the_rate_per_second_with_1_mol_per_L_of_etchant": {"ωB97M-V": -13.1, "PBE0-D3(BJ)": -13.6, "r²SCAN-D4": -11.0, "LC-ωPBE-D3(BJ)": -14.5, "ωB97M-V in C-PCM": -14.5}}], "another_path": {"mechanism": "associative: the centre takes a new group, and the bond breaks afterwards", "points": ["the reactants' complex", {"point": "saddle 3", "what": "Between the two ends of its descents, Si2–F6 forms.", "unstable_mode_per_cm": "157i", "that_mode_mostly_changes": ["Si2–F6"], "free_energy_at_25_C_kJ_per_mol": {"ωB97M-V": 63.9, "PBE0-D3(BJ)": 65.8, "r²SCAN-D4": 57.9, "LC-ωPBE-D3(BJ)": 67.9, "ωB97M-V in C-PCM": 71.8}, "energy_without_thermal_terms_by_ωB97M-V_kJ_per_mol": -7.8, "centre": "Si2", "centre's_charge": 1.82, "centre's_neighbours": [{"atoms": "Si2–C5", "group": "CH₃, which leaves", "length_ang": 1.855, "bond_order": 0.79, "charge": -0.93}, {"atoms": "Si2–O1", "group": "OH", "length_ang": 1.66, "bond_order": 0.74, "charge": -0.92, "hydrogen_bonds_accepted": 0, "angle_from_the_leaving_atom": 118}, {"atoms": "Si2–O3", "group": "OH", "length_ang": 1.699, "bond_order": 0.65, "charge": -0.9, "hydrogen_bonds_accepted": 1, "angle_from_the_leaving_atom": 100}, {"atoms": "Si2–O4", "group": "OH", "length_ang": 1.679, "bond_order": 0.69, "charge": -0.89, "hydrogen_bonds_accepted": 1, "angle_from_the_leaving_atom": 120}, {"atoms": "Si2–F6", "group": "F", "length_ang": 2.271, "bond_order": 0.19, "charge": -0.71, "hydrogen_bonds_accepted": 1, "angle_from_the_leaving_atom": 84}]}, {"point": "intermediate 2", "what": "an adduct", "molecules": "SiCH₆O₃F⁻ + H₃O⁺ + 5 H₂O", "free_energy_at_25_C_kJ_per_mol": {"ωB97M-V": 54.6, "PBE0-D3(BJ)": 58.0, "r²SCAN-D4": 49.4, "LC-ωPBE-D3(BJ)": 60.8, "ωB97M-V in C-PCM": 61.4}, "energy_without_thermal_terms_by_ωB97M-V_kJ_per_mol": -19.2, "centre": "Si2", "centre's_charge": 1.82, "centre's_neighbours": [{"atoms": "Si2–C5", "group": "CH₃, which leaves", "length_ang": 1.872, "bond_order": 0.77, "charge": -0.93}, {"atoms": "Si2–O1", "group": "OH", "length_ang": 1.835, "bond_order": 0.46, "charge": -0.81, "hydrogen_bonds_accepted": 2, "angle_from_the_leaving_atom": 93}, {"atoms": "Si2–O3", "group": "OH", "length_ang": 1.695, "bond_order": 0.68, "charge": -0.87, "hydrogen_bonds_accepted": 1, "angle_from_the_leaving_atom": 122}, {"atoms": "Si2–O4", "group": "OH", "length_ang": 1.699, "bond_order": 0.67, "charge": -0.88, "hydrogen_bonds_accepted": 1, "angle_from_the_leaving_atom": 120}, {"atoms": "Si2–F6", "group": "F", "length_ang": 1.754, "bond_order": 0.47, "charge": -0.67, "hydrogen_bonds_accepted": 0, "angle_from_the_leaving_atom": 94}]}, {"point": "saddle 4", "what": "Between the two ends of its descents, Si2–C5 breaks, H30 moves from O12 to C5 and H31 moves from O11 to O12.", "unstable_mode_per_cm": "1268i", "that_mode_mostly_changes": ["O12–H30", "C5–H30"], "free_energy_at_25_C_kJ_per_mol": {"ωB97M-V": 167.2, "PBE0-D3(BJ)": 167.7, "r²SCAN-D4": 150.9, "LC-ωPBE-D3(BJ)": 173.9, "ωB97M-V in C-PCM": 175.3}, "energy_without_thermal_terms_by_ωB97M-V_kJ_per_mol": 98.9, "centre": "Si2", "centre's_charge": 1.88, "centre's_neighbours": [{"atoms": "Si2–C5", "group": "CH₄, which leaves", "length_ang": 2.072, "bond_order": 0.42, "charge": -0.89}, {"atoms": "Si2–O1", "group": "OH", "length_ang": 1.721, "bond_order": 0.6, "charge": -0.9, "hydrogen_bonds_accepted": 1, "angle_from_the_leaving_atom": 89}, {"atoms": "Si2–O3", "group": "OH", "length_ang": 1.658, "bond_order": 0.74, "charge": -0.89, "hydrogen_bonds_accepted": 1, "angle_from_the_leaving_atom": 125}, {"atoms": "Si2–O4", "group": "OH", "length_ang": 1.673, "bond_order": 0.72, "charge": -0.91, "hydrogen_bonds_accepted": 0, "angle_from_the_leaving_atom": 114}, {"atoms": "Si2–F6", "group": "F", "length_ang": 1.741, "bond_order": 0.47, "charge": -0.62, "hydrogen_bonds_accepted": 1, "angle_from_the_leaving_atom": 84}], "other_changing_bonds": [{"atoms": "C5–H30", "length_ang": 1.329, "bond_order": 0.46}, {"atoms": "O12–H30", "length_ang": 1.327, "bond_order": 0.33}]}, "the products' complex"], "barrier_at_25_C_kJ_per_mol": {"ωB97M-V": 167.2, "PBE0-D3(BJ)": 167.7, "r²SCAN-D4": 150.9, "LC-ωPBE-D3(BJ)": 173.9, "ωB97M-V in C-PCM": 175.3}}, "a_third_path": {"mechanism": "dissociative: the bond breaks before the new group binds", "points": ["the reactants' complex", {"point": "saddle 5", "what": "Between the two ends of its descents, Si2–C5 breaks, H15 moves from O4 to O8 and H19 moves from F6 to C5.", "unstable_mode_per_cm": "390i", "that_mode_mostly_changes": ["F6–H19", "C5–H19"], "free_energy_at_25_C_kJ_per_mol": {"ωB97M-V": 178.7, "PBE0-D3(BJ)": 171.6, "r²SCAN-D4": 157.9, "LC-ωPBE-D3(BJ)": 180.5, "ωB97M-V in C-PCM": 183.0}, "energy_without_thermal_terms_by_ωB97M-V_kJ_per_mol": 122.0, "centre": "Si2", "centre's_charge": 1.93, "centre's_neighbours": [{"atoms": "Si2–C5", "group": "CH₄, which leaves", "length_ang": 2.046, "bond_order": 0.38, "charge": -0.9}, {"atoms": "Si2–O1", "group": "OH", "length_ang": 1.609, "bond_order": 0.83, "charge": -0.92, "hydrogen_bonds_accepted": 0, "angle_from_the_leaving_atom": 100}, {"atoms": "Si2–O3", "group": "OH", "length_ang": 1.606, "bond_order": 0.85, "charge": -0.91, "hydrogen_bonds_accepted": 0, "angle_from_the_leaving_atom": 110}, {"atoms": "Si2–O4", "group": "OH", "length_ang": 1.605, "bond_order": 0.82, "charge": -0.91, "hydrogen_bonds_accepted": 1, "angle_from_the_leaving_atom": 107}], "other_changing_bonds": [{"atoms": "O4–H15", "length_ang": 1.031, "bond_order": 0.63}, {"atoms": "C5–H19", "length_ang": 1.22, "bond_order": 0.6}, {"atoms": "F6–H19", "length_ang": 1.447, "bond_order": 0.17}, {"atoms": "O8–H15", "length_ang": 1.515, "bond_order": 0.2}]}, {"point": "intermediate 3", "what": "an intermediate with the bond broken and nothing in its place", "molecules": "SiH₂O₃ + CH₄ + F⁻ + H₃O⁺ + 5 H₂O", "free_energy_at_25_C_kJ_per_mol": {"ωB97M-V": 132.7, "PBE0-D3(BJ)": 125.9, "r²SCAN-D4": 112.7, "LC-ωPBE-D3(BJ)": 138.0, "ωB97M-V in C-PCM": 133.4}, "energy_without_thermal_terms_by_ωB97M-V_kJ_per_mol": 85.4, "centre": "Si2", "centre's_charge": 1.92, "centre's_neighbours": [{"atoms": "Si2–C5", "group": "CH₄, which leaves", "length_ang": 3.163, "bond_order": 0, "charge": -0.69}, {"atoms": "Si2–O1", "group": "OH", "length_ang": 1.589, "bond_order": 0.91, "charge": -0.9, "hydrogen_bonds_accepted": 0, "angle_from_the_leaving_atom": 92}, {"atoms": "Si2–O3", "group": "OH", "length_ang": 1.574, "bond_order": 0.96, "charge": -0.92, "hydrogen_bonds_accepted": 0, "angle_from_the_leaving_atom": 91}, {"atoms": "Si2–O4", "group": "O", "length_ang": 1.547, "bond_order": 1.13, "charge": -1.01, "hydrogen_bonds_accepted": 2, "angle_from_the_leaving_atom": 89}]}, {"point": "held point 1", "what": "No lower saddle was found for this part, in which Si2–F6 forms, H13 moves from O9 to O4 and H15 moves from F6 to O9. In its place this is the structure relaxed with Si2–F6 held apart, from which DFT falls to the bonded side when it's let go.", "force_left_on_that_bond_eV_per_ang": 0.08, "free_energy_at_25_C_kJ_per_mol": {"ωB97M-V": 143.1, "PBE0-D3(BJ)": 144.2, "r²SCAN-D4": 131.9, "LC-ωPBE-D3(BJ)": 153.9, "ωB97M-V in C-PCM": 148.4}, "energy_without_thermal_terms_by_ωB97M-V_kJ_per_mol": 92.5, "centre": "Si2", "centre's_charge": 1.92, "centre's_neighbours": [{"atoms": "Si2–C5", "group": "CH₄, which leaves", "length_ang": 4.36, "bond_order": 0, "charge": -0.67}, {"atoms": "Si2–O1", "group": "OH", "length_ang": 1.595, "bond_order": 0.87, "charge": -0.89, "hydrogen_bonds_accepted": 1, "angle_from_the_leaving_atom": 56}, {"atoms": "Si2–O3", "group": "OH", "length_ang": 1.584, "bond_order": 0.92, "charge": -0.91, "hydrogen_bonds_accepted": 0, "angle_from_the_leaving_atom": 125}, {"atoms": "Si2–O4", "group": "O", "length_ang": 1.54, "bond_order": 1.21, "charge": -1.04, "hydrogen_bonds_accepted": 2, "angle_from_the_leaving_atom": 90}, {"atoms": "Si2–F6", "group": "FH", "length_ang": 3.277, "bond_order": 0, "charge": -0.59, "hydrogen_bonds_accepted": 0, "angle_from_the_leaving_atom": 52}]}, "the products' complex"], "barrier_at_25_C_kJ_per_mol": {"ωB97M-V": 178.7, "PBE0-D3(BJ)": 171.6, "r²SCAN-D4": 157.9, "LC-ωPBE-D3(BJ)": 180.5, "ωB97M-V in C-PCM": 183.0}}, "net_reaction": {"about": "That bond's reaction with the neutral reagent, between separate molecules in the continuum with no explicit water, each at 1 mol/L but for water, which is pure. Against eight measured equilibria, ωB97M-V's net reactions are 28 kJ/mol (109%) too favourable for the four in which HF replaces a borate's OH, and 6 (47%) off on average for the rest. Against the NBS tables (Wagman et al., J. Phys. Chem. Ref. Data 11, Suppl. 2, 1982), ωB97M-V in SMD hydrates a lone HF 14 kJ/mol (43%) too weakly, and a water 4 kJ/mol (16%) too strongly, which by itself makes the side with HF too high.", "smiles": "C[Si](O)(O)O + F >> C + O[Si](O)(O)F", "free_energy_at_25_C_kJ_per_mol": {"ωB97M-V": -133.4, "PBE0-D3(BJ)": -126.5, "r²SCAN-D4": -139.9, "LC-ωPBE-D3(BJ)": -127.5, "CCSD(T)": -135.2, "ωB97M-V in C-PCM": -139.3}, "energy_without_thermal_terms_by_ωB97M-V_kJ_per_mol": -130.0}, "starts_in_the_search": 7041, "series": ["Si–CH₃, with OH or F on the centre, in which what changes is the number of F groups on the centre", "Si–CH₃, with OH or OSiH₃ on the centre, in which what changes is the number of OSiH₃ groups on the centre", "Si–CH₃, with OH or CH₃ on the centre, in which what changes is the number of CH₃ groups on the centre", "Si(OH)₃ bound to an organic group, in which what changes is the group that leaves", "Si(OH)₃ bound to a bridging C, in which what changes is the group that leaves", "Si(OH)₃–CH₃ with each etchant"], "structures_ang": {"the separate cluster": ["C -1.303 -0.130 0.599", "Si 0.368 -0.042 -0.171", "O 1.531 -0.867 0.659", "O 0.465 -0.794 -1.636", "O 0.737 1.563 -0.290", "H -1.301 0.343 1.595", "H -1.620 -1.178 0.714", "H -2.048 0.391 -0.025", "H 1.711 -0.606 1.575", "H -0.128 -0.497 -2.342", "H 1.587 1.818 -0.679"], "the reactants' complex": ["O 0.006 -1.390 -1.817", "Si -0.963 -0.068 -1.758", "O -2.415 -0.372 -1.044", "O -0.230 1.116 -0.857", "C -1.290 0.477 -3.490", "F 0.861 -2.537 0.366", "O 2.357 0.939 -0.098", "O 1.202 0.947 2.408", "O -2.337 -0.374 1.719", "O 0.039 -1.348 2.283", "O -1.192 2.054 1.493", "O 3.269 -1.595 -0.147", "H 0.303 -1.831 -0.977", "H -2.454 -0.445 -0.063", "H 0.742 1.049 -0.667", "H -1.840 -0.297 -4.049", "H -1.892 1.400 -3.500", "H -0.346 0.677 -4.021", "H -0.915 -1.075 2.103", "H 2.771 0.038 -0.189", "H 3.015 1.578 -0.411", "H 0.407 1.502 2.242", "H 1.712 1.010 1.565", "H -2.107 0.587 1.788", "H -3.108 -0.523 2.288", "H 0.402 -1.883 1.427", "H 0.556 -0.462 2.354", "H -1.579 2.942 1.463", "H -0.908 1.837 0.568", "H 3.537 -1.925 -1.018", "H 2.396 -2.027 0.038"], "saddle 1": ["O 0.573 -1.441 0.226", "Si 0.034 -0.298 -0.876", "O -1.401 -1.167 -1.305", "O -0.828 1.000 -0.297", "C 0.925 -0.152 -2.499", "F 1.731 0.770 -0.092", "O -3.047 0.861 1.260", "O -1.135 -2.638 1.998", "O 4.216 0.167 -0.826", "O -3.027 -1.613 0.599", "O 1.505 0.929 2.607", "O 0.829 3.247 0.019", "H -0.437 -2.230 1.426", "H -1.255 -1.972 -1.824", "H -0.333 1.831 -0.128", "H 1.082 0.908 -2.754", "H 1.916 -0.628 -2.443", "H 0.356 -0.623 -3.315", "H 1.418 -1.207 0.640", "H -2.257 1.029 0.683", "H -3.768 1.387 0.880", "H -2.382 -2.056 1.263", "H -1.013 -2.245 2.877", "H 4.142 -0.182 -1.726", "H 3.288 0.387 -0.571", "H -3.171 -0.654 0.937", "H -2.429 -1.475 -0.238", "H 0.549 0.981 2.751", "H 1.600 0.882 1.629", "H 0.887 3.726 -0.822", "H 1.432 2.475 -0.082"], "intermediate 1": ["O -0.986 -0.040 1.077", "Si -1.819 0.589 -0.585", "O -0.839 -0.531 -1.372", "O -1.178 2.099 -0.207", "C -3.461 0.035 0.097", "F -2.407 1.217 -2.057", "O 1.862 -2.304 1.299", "O 1.816 -1.266 -1.186", "O 1.520 0.472 1.734", "O 0.907 2.974 -1.782", "O -0.841 -2.655 1.514", "O 2.717 1.323 -0.609", "H -1.039 -1.026 1.250", "H -0.978 -0.533 -2.332", "H -0.821 2.214 0.685", "H -3.389 -0.966 0.551", "H -3.788 0.728 0.890", "H -4.240 0.013 -0.679", "H 1.995 0.834 0.948", "H 2.560 -2.962 1.435", "H 1.923 -2.022 0.345", "H 2.256 -0.398 -1.055", "H 0.859 -1.033 -1.230", "H -0.030 0.207 1.280", "H 1.805 -0.465 1.777", "H 0.718 2.733 -2.702", "H 0.105 2.701 -1.276", "H 0.148 -2.674 1.513", "H -1.103 -2.923 2.408", "H 2.122 1.962 -1.082", "H 3.609 1.699 -0.652"], "saddle 2": ["O -3.042 -0.767 -0.907", "Si -1.496 -0.258 -0.549", "O -0.728 0.767 -1.617", "O -0.805 -0.783 0.871", "C -2.446 1.424 0.546", "F -0.869 -1.593 -1.430", "O 2.765 -1.077 -0.720", "O 2.190 1.576 -0.357", "O 0.032 0.420 3.145", "O 1.179 -2.635 0.903", "O 1.359 -1.608 -2.968", "O 0.049 2.097 1.066", "H -3.771 -0.237 -0.559", "H -0.888 1.712 -1.497", "H 0.496 -1.562 -2.503", "H -3.058 1.785 -0.295", "H -2.329 2.327 1.176", "H -3.044 0.758 1.188", "H 2.430 0.621 -0.464", "H -0.164 -1.536 0.798", "H 3.707 -1.286 -0.809", "H 2.961 1.987 0.063", "H -0.388 -0.119 2.428", "H -0.676 0.603 3.782", "H 2.358 -1.271 -1.606", "H 1.019 -3.472 0.442", "H 1.826 -2.150 0.335", "H 0.845 1.850 0.496", "H 1.346 -0.867 -3.593", "H 0.172 1.633 1.940", "H -1.031 1.660 0.695"], "the products' complex": ["O -0.104 -0.827 1.175", "Si -1.060 -1.722 0.235", "O -0.259 -2.782 -0.684", "O -2.042 -0.724 -0.621", "C -3.041 0.788 2.500", "F -1.994 -2.638 1.173", "O 1.978 -1.813 -1.702", "O 1.490 0.826 -2.420", "O 2.665 -1.195 0.939", "O 2.808 1.440 -0.016", "O -0.982 1.665 -1.552", "O 0.228 1.737 0.950", "H -0.035 0.186 1.105", "H 0.575 -2.451 -1.140", "H -1.597 2.245 -2.025", "H -3.685 1.416 3.133", "H -2.679 1.375 1.644", "H -3.615 -0.075 2.133", "H 1.712 1.151 -3.306", "H -2.644 -1.114 -1.275", "H 1.793 -0.902 -2.030", "H 0.581 1.159 -2.226", "H 1.717 -1.176 1.198", "H 3.131 -1.673 1.642", "H 2.417 -1.670 -0.835", "H 2.916 0.541 0.362", "H 2.469 1.277 -0.923", "H 1.179 1.740 0.680", "H -1.488 0.857 -1.314", "H -0.252 1.926 0.114", "H -2.182 0.433 3.085"], "saddle 3": ["O 2.289 -0.246 2.921", "Si 1.520 -0.142 1.454", "O 2.353 1.173 0.773", "O 1.992 -1.301 0.335", "C -0.210 0.528 1.415", "F 0.529 -2.017 2.267", "O -1.460 -1.529 -1.495", "O -1.325 -2.789 0.721", "O 1.198 1.932 -1.590", "O -2.957 0.548 -1.256", "O 0.892 -0.774 -2.120", "O -1.400 2.753 -1.332", "H 1.956 -1.004 3.428", "H 3.305 1.049 0.636", "H 1.678 -2.178 0.613", "H -0.770 0.245 2.317", "H -0.193 1.625 1.338", "H -0.754 0.136 0.544", "H -3.409 0.543 -0.398", "H -0.513 -1.202 -1.762", "H -1.394 -2.013 -0.582", "H -2.162 -2.710 1.203", "H -0.606 -2.472 1.361", "H 1.790 2.496 -2.111", "H 1.673 1.751 -0.738", "H -2.390 1.368 -1.250", "H -2.056 -0.701 -1.378", "H 0.956 0.210 -2.107", "H 1.384 -1.038 -1.304", "H -0.446 2.496 -1.393", "H -1.470 3.261 -0.509"], "intermediate 2": ["O 0.893 -0.129 -0.740", "Si -0.426 -0.606 -1.923", "O -1.514 -0.078 -0.736", "O 0.121 -2.212 -1.838", "C 0.234 0.538 -3.249", "F -1.787 -1.129 -2.899", "O -0.159 -3.341 0.661", "O -1.571 1.859 1.131", "O -0.330 0.484 3.080", "O 2.065 2.063 2.671", "O 0.950 -1.141 1.501", "O 0.973 2.524 0.115", "H 1.778 -0.265 -1.110", "H -2.433 -0.249 -0.989", "H -2.463 2.234 1.166", "H -0.173 0.316 -4.246", "H 1.334 0.504 -3.302", "H -0.039 1.576 -2.994", "H -0.371 -2.795 -2.436", "H -0.048 -3.048 -0.278", "H 0.391 -4.134 0.753", "H -1.590 1.163 0.422", "H 1.329 1.528 3.024", "H -0.904 0.137 3.780", "H -0.909 1.011 2.469", "H 1.769 2.266 1.754", "H 0.925 -0.661 0.520", "H 0.405 -0.585 2.148", "H 0.501 -2.034 1.345", "H 0.989 1.612 -0.259", "H 0.060 2.590 0.461"], "saddle 4": ["O -2.154 1.288 -0.728", "Si -1.201 -0.116 -1.012", "O -1.458 -0.666 0.531", "O -2.174 -0.628 -2.274", "C 0.361 1.119 -1.587", "F -0.063 -1.391 -1.349", "O 2.592 -1.967 -1.464", "O 0.024 -2.645 1.667", "O 2.437 -1.402 1.173", "O -1.876 3.207 1.174", "O -0.890 1.058 2.607", "O 1.163 0.952 0.883", "H -2.444 1.746 -1.529", "H -0.925 -1.443 0.834", "H -1.854 -1.418 -2.734", "H 1.382 0.787 -1.828", "H -0.191 0.907 -2.525", "H 0.295 2.208 -1.471", "H 1.647 -1.723 -1.555", "H 3.074 -1.308 -1.987", "H 2.663 -1.636 0.235", "H 0.022 -3.510 1.231", "H 0.940 -2.299 1.546", "H 3.255 -1.483 1.687", "H 1.661 0.104 1.042", "H -2.002 2.535 0.455", "H -2.768 3.521 1.387", "H -1.279 0.394 1.992", "H -1.274 1.907 2.286", "H 0.560 0.876 -0.296", "H 0.480 1.025 1.609"], "saddle 5": ["O -2.221 1.841 0.412", "Si -0.801 1.131 0.148", "O 0.322 2.080 0.795", "O -0.821 -0.428 0.527", "C -0.728 1.247 -1.894", "F 1.671 0.246 -1.370", "O 2.859 1.338 0.605", "O 1.035 -1.988 1.295", "O -3.107 -1.900 -0.052", "O -4.409 0.497 -0.201", "O 2.923 -0.506 2.635", "O 2.075 -2.332 -1.212", "H -3.072 1.365 0.169", "H 1.297 1.867 0.783", "H -0.031 -1.014 0.839", "H -0.888 2.333 -1.918", "H -1.661 0.664 -1.950", "H -0.248 1.016 -2.866", "H 0.334 0.780 -1.516", "H 2.574 0.888 -0.241", "H 3.526 1.998 0.364", "H 1.710 -1.492 1.821", "H 1.489 -2.228 0.450", "H -3.365 -2.435 0.713", "H -2.256 -1.476 0.204", "H -4.694 0.649 -1.115", "H -4.051 -0.428 -0.188", "H 2.986 0.216 1.965", "H 2.558 -0.083 3.427", "H 3.028 -2.493 -1.283", "H 1.964 -1.354 -1.347"], "intermediate 3": ["O -2.143 2.291 -0.098", "Si -0.833 1.393 -0.026", "O 0.431 2.144 -0.586", "O -0.846 -0.022 0.600", "C -1.402 0.096 -2.855", "F 2.640 1.218 -0.769", "O 3.544 0.873 1.677", "O 0.873 -1.864 0.478", "O -3.212 -1.055 1.491", "O -4.367 1.282 0.733", "O 2.423 -1.437 2.471", "O 2.244 -1.212 -1.584", "H -3.040 1.913 0.214", "H 1.407 1.723 -0.658", "H 0.164 -1.110 0.531", "H -1.338 1.192 -2.928", "H -2.222 -0.193 -2.181", "H -1.605 -0.311 -3.856", "H -0.450 -0.316 -2.489", "H 4.512 0.883 1.644", "H 3.247 1.019 0.740", "H 1.499 -1.737 1.286", "H 1.436 -1.669 -0.361", "H -3.161 -1.182 2.451", "H -2.312 -0.744 1.222", "H -4.986 1.117 0.005", "H -4.079 0.383 1.046", "H 2.908 -0.604 2.212", "H 3.106 -2.118 2.575", "H 2.473 -0.274 -1.330", "H 3.089 -1.681 -1.655"], "held point 1": ["O 0.427 -1.503 -0.614", "Si 0.564 -0.367 -1.725", "O 1.987 -0.311 -2.417", "O -0.593 0.565 -2.131", "C -0.221 0.451 2.485", "F 1.634 2.174 0.047", "O 2.589 -3.064 0.270", "O -2.918 0.311 -0.613", "O -0.489 2.961 -0.836", "O -2.563 2.638 0.960", "O 3.931 -1.827 -1.738", "O -1.831 -1.884 0.501", "H -0.654 2.184 -1.425", "H 2.767 -0.931 -2.156", "H 0.749 2.550 -0.272", "H 0.604 -0.264 2.356", "H -0.546 0.811 1.500", "H -1.064 -0.046 2.988", "H -0.475 -1.667 -0.132", "H 1.756 -2.605 0.030", "H 2.403 -4.007 0.143", "H -2.881 1.094 -0.024", "H -2.148 0.429 -1.217", "H -1.207 2.916 -0.159", "H 4.161 -2.445 -2.449", "H -3.253 3.320 1.005", "H -2.297 2.482 1.881", "H -2.336 -1.078 0.199", "H 3.548 -2.386 -1.011", "H -1.765 -1.806 1.465", "H 0.120 1.302 3.092"]}, "run_times": ["search by a learned potential (OrbMol-v2) plus a model of solvation (31 atoms): 979 s on 32 vCPUs (AMD EPYC).", "convergence of saddles, with the descents to their ends, by B3LYP-D4 in C-PCM water, in PySCF, 6 runs (31 atoms): 642 to 1,258 s each on 8 vCPUs (AMD EPYC, Intel Xeon).", "relaxation of the lowest candidates by B3LYP-D4 in C-PCM water, in PySCF, 8 runs (31 atoms): 54 to 530 s each on 8 vCPUs (AMD EPYC, Intel Xeon).", "vibrations by B3LYP-D4 in C-PCM water, in PySCF, 11 runs (31 atoms): 464 to 816 s each on 32 vCPUs (AMD EPYC, Intel Xeon).", "def2-TZVPD single points in PySCF, in four functionals in SMD water, and in ωB97M-V also in C-PCM and a vacuum, 14 runs (31 atoms): 514 to 1,038 s each on 8 vCPUs (AMD EPYC, Intel Xeon).", "search by a learned potential (OrbMol-v2) plus a model of solvation, 2 runs (11 to 20 atoms): 84 to 680 s each on 16 vCPUs (AMD EPYC, Intel Xeon).", "relaxation of the lowest candidates by B3LYP-D4 in C-PCM water, in PySCF, 5 runs (2 to 20 atoms): 12 to 271 s each on 4 vCPUs (AMD EPYC, Intel Xeon).", "vibrations by B3LYP-D4 in C-PCM water, in PySCF, 4 runs (2 to 11 atoms): 7 to 157 s each on 4 vCPUs (AMD EPYC).", "vibrations by B3LYP-D4 in C-PCM water, in PySCF (20 atoms): 299 s on 16 vCPUs (Intel Xeon).", "search by a learned potential (OrbMol-v2) plus a model of solvation, 3 runs (2 to 8 atoms): 11 to 142 s each on 4 vCPUs (AMD EPYC).", "def2-TZVPD single points in PySCF, in four functionals in SMD water, and in ωB97M-V also in C-PCM and a vacuum, 5 runs (2 to 20 atoms): 11 to 288 s each on 4 vCPUs (AMD EPYC)."]}